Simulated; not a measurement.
{"formula": "NiAu14In", "space_group": "Amm2", "property": "Mössbauer parameters", "of": {"nucleus": "197Au"}, "method": {"name": "r²SCAN", "program": "dft", "known_error": "Those of linear gold(I) were 11 to 38% too small, and those of square-planar gold(III) up to 1.9 mm/s off, most of all where the measured one is near zero."}, "notes": ["Spin–orbit coupling is left out, which can move the gradients at and beside Au and In. In our tests it moved some heavy elements' by next to nothing, and Bi's in Bi₂Se₃ by over half."], "caution": "Some of these results are doubtful; see the notes after them.", "structure": {"cell": {"a": 9.579, "b": 5.749, "c": 10.063}, "sites": [["Ni", "2a", 0, 0, 0], ["Au", "2b", 0.5, 0, 0.1624], ["Au", "2b", 0.5, 0, 0.6632], ["Au", "4c", 0.2442, 0, 0.8323], ["Au", "4c", 0.253, 0, 0.3297], ["Au", "4d", 0, 0.2479, 0.2499], ["Au", "4e", 0.5, 0.2491, 0.9144], ["Au", "8f", 0.2426, 0.2466, 0.0788], ["In", "2a", 0, 0, 0.4978]], "relaxed_in": "r²SCAN", "starting_structure": "a calculated one from the Alexandria database"}, "values": {"sites": {"Au1": {"isomer_shift_mm_per_s": null, "quadrupole_splitting_mm_per_s": 0.39, "Vzz_1e21_V_per_m2": 3.68, "asymmetry": 0.2, "Vzz_axis": "along a"}, "Au2": {"isomer_shift_mm_per_s": null, "quadrupole_splitting_mm_per_s": 0.42, "Vzz_1e21_V_per_m2": 3.9, "asymmetry": 0.3, "Vzz_axis": "along a"}, "Au3": {"isomer_shift_mm_per_s": null, "quadrupole_splitting_mm_per_s": 0.16}, "Au4": {"isomer_shift_mm_per_s": null, "quadrupole_splitting_mm_per_s": 0.56, "Vzz_1e21_V_per_m2": 5.28, "asymmetry": 0.09, "Vzz_axis": "along its bonds to Au and In"}, "Au5": {"isomer_shift_mm_per_s": null, "quadrupole_splitting_mm_per_s": 1.07, "Vzz_1e21_V_per_m2": 10.1, "asymmetry": 0.04, "Vzz_axis": "towards a neighbouring In"}, "Au6": {"isomer_shift_mm_per_s": null, "quadrupole_splitting_mm_per_s": 0.25, "Vzz_1e21_V_per_m2": 2.15, "asymmetry": 0.8, "Vzz_axis": "along a"}, "Au7": {"isomer_shift_mm_per_s": null, "quadrupole_splitting_mm_per_s": 0.57, "Vzz_1e21_V_per_m2": 5.37, "asymmetry": 0.13, "Vzz_axis": "along its bonds to Au and In"}}}, "ground_state": {"method": "r²SCAN", "program": "dft", "energy_above_hull_meV_per_atom": 29, "magnetic_order": "none"}, "notes_on_the_results": {"notes": ["The parameters are for atoms at rest. Velocities are for the γ ray of 77.3 keV. The splitting has the sign of eQVzz, for the ground level's tabulated quadrupole moment Q of +547 mb (Stone, IAEA, INDC(NDS)-0833, 2021). A site's number counts its element's sites in the structure's order.", "At Au1 the isomer shift comes out as −0.45 mm/s.", "At Au1, a coarser mesh of k-points changes the quadrupole splitting by 0.05 mm/s.", "At Au2 the isomer shift comes out as −0.79 mm/s.", "At Au2, a coarser mesh of k-points changes the quadrupole splitting by 0.05 mm/s.", "At Au3 the isomer shift comes out as −0.81 mm/s.", "At Au3, a coarser mesh of k-points changes the quadrupole splitting by 0.06 mm/s.", "So its gradient, in 10²¹ V/m², isn't given as a value: Vzz = +1.49 at 73° to its shortest bond (to Au) and η = 0.24.", "At Au4 the isomer shift comes out as −0.79 mm/s.", "At Au4, a coarser mesh of k-points changes the quadrupole splitting by 0.05 mm/s.", "At Au5 the isomer shift comes out as +0.10 mm/s.", "At Au6 the isomer shift comes out as −0.85 mm/s.", "At Au6, a coarser mesh of k-points changes the quadrupole splitting by 0.06 mm/s.", "At Au7 the isomer shift comes out as −0.26 mm/s.", "At Au7, a coarser mesh of k-points changes the quadrupole splitting by 0.06 mm/s.", "By Löwdin's projections in the DFT code, Au4's d orbitals hold 9.76 electrons, and dxy + dx²−y² − (dxz + dyz)/2 − dz² is +0.01, with z along the axis of Vzz; Au5's d orbitals hold 9.73 electrons, and dxy + dx²−y² − (dxz + dyz)/2 − dz² is +0.04, with z along the axis of Vzz; Au7's d orbitals hold 9.75 electrons, and dxy + dx²−y² − (dxz + dyz)/2 − dz² is +0.02, with z along the axis of Vzz. These counts move charge from anions to cations, so they compare only between sites with like neighbours, and to about 0.03 electron. A positive imbalance makes Vzz more positive, but uneven p orbitals, which aren't counted, often outweigh it.", "The isomer shift is against a source in Pt, from the density at the nucleus by a straight line that is fitted to the measured shifts of 12 sites. It misses those by nearly a fifth of their range, so the shift isn't given as a value."]}, "run_times": {"this_property": ["r²SCAN single point with electric field gradients (16 atoms, 847 k-points): 44 s on 16 vCPUs (Intel Xeon).", "r²SCAN single point with electric field gradients on a coarser k-mesh as a check (16 atoms, 400 k-points): 3.9 min on 4 vCPUs (Intel Xeon).", "r²SCAN single point (16 atoms, 768 k-points): 2.8 min on 16 vCPUs (Intel Xeon).", "Together these used 72 vCPU-minutes."]}}